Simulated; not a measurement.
{"formula": "C16H16O5S", "space_group": "P-1", "property": "doping limits", "method": {"name": "r²SCAN+rVV10 supercells of the charged native defects, at one k-point, corrected for their size, and set against HSE06's band edges", "program": "VASP 6.6.1, with our DFT code for the band edges and the permittivity, and pydefect 0.10.1 for the correction", "known_error": "Where two crystals' limits differed by 0.75 eV or more, the one with the lower value had reached the higher measured carrier density in 26 of 26 p-type pairs, mostly against three oxides, and 36 of 47 n-type ones, and in wide gaps the limits can be too hopeful by 0.7 eV or more."}, "notes": ["A limit is the Fermi level at which the first of these native defects costs nothing, and says nothing of whether a dopant dissolves or is shallow.", "The remaining notes are on the crystal's structure and ground state.", "In a crystal of molecules, the gap in r²SCAN+rVV10 was typically 35 to 45% narrower than by G₀W₀ in our tests."], "caution": "Some of these results are doubtful; see the notes after them.", "structure": {"cell": {"a": 8.413, "b": 9.443, "c": 9.797, "alpha": 75.25, "beta": 84.42, "gamma": 70.13}, "sites": [["C", "2i", 0.0126, 0.0578, 0.2875], ["C", "2i", 0.0385, 0.0155, 0.797], ["C", "2i", 0.0293, 0.5796, 0.1916], ["C", "2i", 0.046, 0.7752, 0.5426], ["C", "2i", 0.1036, 0.8525, 0.6301], ["C", "2i", 0.1597, 0.503, 0.0946], ["C", "2i", 0.2089, 1.0005, 0.7985], ["C", "2i", 0.2156, 0.3415, 0.1167], ["C", "2i", 0.2288, 0.5889, 0.9824], ["C", "2i", 0.2756, 0.8398, 0.6318], ["C", "2i", 0.3275, 0.9141, 0.7166], ["C", "2i", 0.3356, 0.2666, 0.0288], ["C", "2i", 0.3502, 0.5158, 0.8937], ["C", "2i", 0.364, 0.3372, 0.5735], ["C", "2i", 0.4017, 0.3555, 0.917], ["C", "2i", 0.4426, 0.2631, 0.4539], ["H", "2i", -0.0347, 0.701, 0.1424], ["H", "2i", 0.0538, 0.9164, 0.1398], ["H", "2i", 0.0648, 0.4791, 0.7786], ["H", "2i", 0.0878, 0.5752, 0.2883], ["H", "2i", 0.1451, 0.0449, 0.2928], ["H", "2i", 0.1412, 0.7183, 0.4706], ["H", "2i", 0.1639, 0.2746, 0.2051], ["H", "2i", 0.1883, 0.7142, 0.9641], ["H", "2i", 0.2519, 0.0557, 0.865], ["H", "2i", 0.2286, 0.3563, 0.5776], ["H", "2i", 0.3772, 0.1414, 0.0466], ["H", "2i", 0.4068, 0.5815, 0.8085], ["H", "2i", 0.3802, 0.3348, 0.3548], ["H", "2i", 0.3899, 0.4449, 0.5645], ["H", "2i", 0.4283, 0.1488, 0.474], ["H", "2i", 0.459, 0.9038, 0.721], ["O", "2i", 0.0983, 0.2287, 0.453], ["O", "2i", 0.3536, 0.888, 0.1215], ["O", "2i", 0.3711, 0.632, 0.2823], ["O", "2i", 0.3827, 0.7495, 0.5522], ["O", "2i", 0.4342, 0.2263, 0.7038], ["S", "2i", 0.4522, 0.7371, 0.1983]], "relaxed_in": "r²SCAN+rVV10", "starting_structure": "a measured one from the Crystallography Open Database"}, "values": {"host_band_gap_eV": 3.81, "p_type_limit_above_valence_band_eV": null, "n_type_limit_below_conduction_band_eV": null, "growth_for_these_limits": "the only one that competing phases leave"}, "ground_state": {"method": "r²SCAN+rVV10", "program": "our DFT code", "energy_above_hull_meV_per_atom": 226, "magnetic_order": "none"}, "notes_on_the_results": {"notes": ["The limits are from vacancies of C, H, O and S; interstitial C, H, O and S; the antisites C on H, C on O, C on S, H on C, H on O, H on S, O on C, O on H, O on S, S on C, S on H and S on O. Of the sites of C, H and O, only three each were calculated. Net charges are in brackets, with any spin. The elements' usual charges are no guide here, so each is taken with its electrons paired at growing charges of both signs, up to one that is too great for it, and beyond 4 only as far as its ions' full charges lead. Unpaired electrons are tried where one of those states has a level for them. A listed state needn't be the defect's stable one anywhere in the gap, and at a high charge may include carriers that the host traps beside it. A defect that rebuilds its bonds in a way that wasn't calculated may cost less, which would make a limit too hopeful. The supercell has 76 atoms, and its images lie 8.4 Å apart. There, at one mean-value k-point, away from Γ, VASP relaxed 411 defect structures with PBEsol, and then, with r²SCAN+rVV10, each defect's best at each charge that it held. A relaxation stops, often at its first step in the second functional, once it is predicted to gain under 4 meV more in the first or 8 meV in the second, and that gain is counted. One that runs out of steps may have up to 50 meV left. The size correction (after Kumagai and Oba) uses a static permittivity of 3.1 to 3.7 by axis.", "Aligned by the mean electrostatic potential, HSE06's valence-band top lies 0.40 eV below r²SCAN+rVV10's, and its conduction-band bottom 0.44 eV above r²SCAN+rVV10's, whose gap is 2.96 eV with the supercell's settings. HSE06 can make a gap this wide too narrow, and both limits too hopeful. In our tests the limits were up to 0.7 eV too hopeful in main-group oxides and nitrides, and the gaps fell shortest in salts, while those of titanates and a tantalate were about right. The chemical potentials are bounded by the crystal's competing phases, calculated in our DFT code with r²SCAN+rVV10 at 0 K, and by H₂ and O₂ at 1000 K and 1 bar, with free energies from CODATA and the NIST-JANAF tables. Any lower form of its own formula is ignored. These energies put the crystal 226 meV per atom above its competing phases of other formulas, so it is taken as level with them, which narrows the chemical potentials' range or fixes them. No growth is in equilibrium with so unstable a crystal. Its own atoms' chemical potentials are on average 0.23 eV higher than those that are used, and one element's may be many times that, which could shift a limit either way.", "p-type limit: not settled, since the atoms didn't settle around one form of interstitial H (+), which might pin first. The structures that did settle put it at 0.91 eV or more, counted from the valence-band top into the gap. With the Fermi level at that value, H on O (+) costs nothing. This is with chemical potentials, counted from the elements at 0 K, of 0.00 eV for C, −0.32 eV for H, −2.56 eV for O and 0.00 eV for S, in equilibrium with elemental C, elemental S, solid CH₄ from the Materials Project and solid H₂O from the Materials Project. By these energies the crystal can't form from H₂ and O₂ at 1000 K and 1 bar (−0.71 eV for H and −1.10 eV for O).", "In that growth, with the Fermi level at the valence-band top, the formation energies, in the order in which the donors would pin it, are −0.91 eV for H on O (+), −0.35 eV for interstitial H (+), −0.18 eV for S on O (+, spin 1/2), −0.12 eV for the H vacancy (+), 1.16 eV for O on C (2+), 0.64 eV for H on C (+), 1.68 eV for S on C (2+), 1.12 eV for S on H (+), 1.20 eV for S on C (+, spin 1/2), 1.51 eV for interstitial S (+, spin 1/2), 3.46 eV for interstitial S (2+), 3.73 eV for interstitial C (2+), 2.14 eV for O on C (+, spin 1/2), 4.46 eV for the C vacancy (2+), 2.30 eV for O on H (+), 2.57 eV for the C vacancy (+, spin 1/2), 3.02 eV for C on H (+), 6.63 eV for the S vacancy (2+), 3.52 eV for interstitial C (+, spin 1/2) and 4.78 eV for the S vacancy (+, spin 1/2). Where a defect costs more at a greater charge, by these energies it never takes that charge with the Fermi level in the gap. For the O vacancy (2+), interstitial O (2+), a lower form of interstitial S (2+), a lower form of C on H (+), C on H (3+), C on O (2+), H on C (3+), H on S (+), H on S (3+), O on S (2+), a lower form of S on C (2+) and S on H (3+) there is only a rough estimate from PBEsol, by which each would pin the Fermi level later. H on O (+) has 1 C at 1.09 Å, where O had 1 C at 1.22 Å, and lies 0.6 Å off the site.", "n-type limit: not settled, since the whole cell rearranged around one form of the H vacancy (−), one form of H on C (−) and one form of H on O (−), which might pin first. The structures that did settle put it at 0.30 eV or more, counted from the conduction-band bottom into the gap. With the Fermi level at that value, S on H (−) costs nothing. This is in the same growth.", "In that growth, with the Fermi level at the conduction-band bottom, the formation energies, in the order in which the acceptors would pin it, are −0.30 eV for S on H (−), −0.28 eV for O on H (−), 0.04 eV for H on C (−), 0.56 eV for interstitial H (−), 1.32 eV for the C vacancy (2−), 1.41 eV for C on S (2−), 0.77 eV for H on O (−), 1.12 eV for the C vacancy (−, spin 1/2), 1.22 eV for C on S (−, spin 1/2), 4.81 eV for H on S (3−), 3.24 eV for C on O (2−), 3.29 eV for interstitial O (2−), 5.20 eV for interstitial O (3−, spin 1/2), 1.98 eV for C on O (−, spin 1/2), 2.09 eV for the H vacancy (−), 2.47 eV for H on S (−), 2.47 eV for interstitial O (−, spin 1/2), 4.05 eV for C on H (−), 9.31 eV for O on S (2−) and 8.90 eV for O on S (−, spin 1/2). Where a defect costs more at a greater charge, by these energies it never takes that charge with the Fermi level in the gap. For the C vacancy (4−), the S vacancy (2−), interstitial C (2−), interstitial S (2−), a lower form of C on H (−), C on H (3−), H on C (3−), a lower form of H on S (−), H on S (2−), O on C (2−) and S on C (2−) there is only a rough estimate from PBEsol, by which each would pin the Fermi level later. S on H (−) has 1 C at 1.70 Å, where H had 1 C at 1.10 Å, and lies 1.2 Å off the site, and one O atom has moved 0.9 Å away from the defect's site.", "The C vacancy (4+), the C vacancy (3+), the H vacancy (3+), the H vacancy (2+), the O vacancy (4+), the S vacancy (4+), interstitial C (4+), interstitial C (3+), interstitial H (3+), interstitial H (2+), interstitial O (4+), interstitial O (3+), interstitial S (4+), interstitial S (3+), C on O (4+), C on O (3+), C on S (2+), C on S (+), H on C (5+), H on O (3+), H on O (2+), O on C (4+), O on C (3+), O on H (3+), O on H (2+), O on S (4+), S on C (4+), S on C (3+), S on H (5+), S on H (4+), S on O (2+) and S on O (4+) are left out, since each doesn't hold that charge here, and takes electrons from the valence band or from distant atoms. The H vacancy (3−), the H vacancy (2−), the O vacancy (2−), the O vacancy (−), the S vacancy (4−), interstitial C (4−), interstitial C (3−), interstitial H (3−), interstitial H (2−), interstitial O (4−), interstitial S (4−), C on H (5−), C on H (4−), C on O (4−), C on O (3−), C on S (4−), C on S (3−), H on O (3−), H on O (2−), H on S (5−), O on C (4−), O on H (3−), O on H (2−), O on S (4−), O on S (3−), S on C (4−), S on C (3−), S on H (3−), S on O (2−) and S on O (−) are left out, since each doesn't hold that charge here, and gives electrons to the conduction band or to distant atoms. Whether a defect holds a charge was tested only in PBEsol or r²SCAN, so a state that is left out might be held with the Fermi level between r²SCAN's band edge and HSE06's. A hole or an electron in a wide orbital that is made of a band's own states is taken to move with that band's edge from r²SCAN to HSE06. The formation energies above include that change, which is 0.79 eV for the C vacancy (2+), 0.79 eV for the S vacancy (2+), 0.79 eV for interstitial S (2+), 0.44 eV for interstitial O (3−, spin 1/2) and 0.89 eV for H on O (−)."]}, "run_times": {"this_property": ["Our DFT code, r²SCAN single point, 2 runs (76 atoms): 13 s (18 k-points) and 48 s (64 k-points) on 16 vCPUs (Intel Xeon).", "Our DFT code, r²SCAN single point with band energies, 3 runs (76 atoms): from 34 s (18 k-points, bands at 52 k-points) to 53 s (18 k-points, bands at 68 k-points) on 16 vCPUs (Intel Xeon), summing to 2.0 min.", "Our DFT code, HSE06 single point with band energies (76 atoms, 12 k-points, bands at 2 k-points): 2.9 min on 32 vCPUs (Intel Xeon).", "Our DFT code, r²SCAN DFPT Γ-point phonons, permittivity and Born charges with their ground state (76 atoms, 24 k-points, further k-points of its own for the field's response): 7.8 min on 16 vCPUs (Intel Xeon).", "pydefect, finite-size charge corrections, 452 runs: 1 to 4 s each on 4 vCPUs, summing to 18 min.", "Our DFT code, r²SCAN DFPT permittivity and Born charges with their ground state (76 atoms, 24 k-points, further k-points of its own for the field's response): 66 s on 16 vCPUs (Intel Xeon).", "Our DFT code, RPA@r²SCAN dielectric matrix at one q-point with its ground state (76 atoms, 1 k-point, 2,953 empty bands, 100 eV screening cutoff): 3.8 min on 16 vCPUs (Intel Xeon).", "Our DFT code, DD-RSH-CAM single point (76 atoms, 12 k-points): 7.6 min on 32 vCPUs (AMD EPYC).", "Our DFT code, DD-RSH-CAM's screened stand-in single point with band energies (76 atoms, 12 k-points, bands at 2 k-points): 4.8 min on 32 vCPUs (Intel Xeon).", "Its runs, timed or not, include those on the perfect crystal, and any on an element, but not those behind its hull of competing phases."]}}